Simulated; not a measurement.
{"formula": "Mg5Pt2Ag", "space_group": "Pbam", "property": "orbital make-up of the electronic states", "method": {"name": "r²SCAN, with Löwdin's projections of the states", "program": "our DFT code", "known_error": "In our tests on 61 crystals, our DFT code and VASP agreed within 0.05 eV on a centre and 1 point on a share nine times in ten, but another choice of orbitals often changes a share by 10 to 60% of itself, and typically moves a centre by 0.1 eV, or by 0.3 for an early metal's d and 0.7 for a metal's p."}, "notes": ["Our DFT code projects the states on free atoms' orbitals, made orthogonal by Löwdin's method, and our own script averages over energy, so counts and shares are approximate.", "A shell's centre is the mean energy of the middle 80% of its filled states, over all its element's atoms, and its marks are the means around their 10% and 90% points. Its count includes its share of the bonds, so a formally empty shell has one too.", "Energies are from the Fermi level, and states are counted down to −12 eV. A shell may have gaps between its marks, so its centre is a mean and needn't be a level. Weight in a distant band can pull a mark far out, and the centre too.", "Densities of states are of both spins, and are converged to about 5%, except beside narrow peaks and in dips. Those at the Fermi level are averaged over about 0.1 eV, so beside a steep edge they take in its tail.", "These states are calculated without spin–orbit coupling, which would split Pt 5d."], "caution": "Some of these results are doubtful; see the notes after them.", "values": {"filled_shells": {"Pt 5d": {"electrons_per_atom": 9.5, "centre_eV": -3.17, "lower_mark_eV": -4.2, "upper_mark_eV": -2.0}, "Ag 4d": {"electrons_per_atom": 9.9, "centre_eV": -5.7, "lower_mark_eV": -6.0, "upper_mark_eV": -4.6}}, "states_at_the_fermi_level_per_eV_per_atom": 0.28, "mean_states_per_eV_per_atom_in_ranges_from_the_fermi_level": {"−1.5 to 0 eV": 0.33, "−0.3 to 0 eV": 0.28, "0 to 0.3 eV": 0.3, "0 to 1.5 eV": 0.29}, "shares_at_the_fermi_level_percent": {"Pt 5d": 14, "Ag 4d": 1, "the rest": 84}, "states_at_the_fermi_level_per_eV_per_atom_of_its_element": {"Pt 5d": 0.16, "Ag 4d": 0.031}}, "structure": {"cell": {"a": 5.683, "b": 11.257, "c": 4.292}, "sites": [["Mg", "2a", 0, 0, 0], ["Mg", "4g", 0.0738, 0.2598, 0], ["Mg", "4h", 0.2004, 0.613, 0.5], ["Pt", "4h", 0.1886, 0.8628, 0.5], ["Ag", "2c", 0, 0.5, 0]], "relaxed_in": "r²SCAN", "starting_structure": "a calculated one from the Alexandria database"}, "ground_state": {"method": "r²SCAN", "program": "our DFT code", "energy_above_hull_meV_per_atom": 75, "magnetic_order": "none"}, "notes_on_the_results": {"notes": ["Within 1.5 eV of the Fermi level the density of states, per eV and atom and averaged over about 0.1 eV, is highest (0.40) at the lower end of that range. Within 1.5 eV of the Fermi level it is lowest (0.26) at +1.15 eV.", "The rest of the states lies in shells that aren't named, such as most elements' outer s, or in no orbital, as between the atoms. At the Fermi level it is so large that the named shells are a poor description. Most metals' empty p shells aren't projected on, so their neighbours' counts and shares take in part of that weight."]}, "run_times": {"this_property": ["Our DFT code, r²SCAN single point with density of states (16 atoms, 192 k-points, 1,080-point k-mesh for the density of states): 71 s on 16 vCPUs (Intel Xeon)."]}}